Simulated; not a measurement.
{"formula": "Ba2HfTe2S2", "space_group": "I4/mmm", "property": "refractive index and optical absorption", "method": {"name": "r²SCAN+rVV10 by independent particles, moved to HSE06's gap, without excitons, local fields, phonons or spin–orbit coupling", "program": "dft", "known_error": "In our tests on 54 crystals with direct gaps over 1.2 eV, it missed the refractive index measured below the gap by 3% on average, while Abbe numbers were about a quarter too high, and absorption near the edge was often only half the measured."}, "notes": ["If p, d or f levels of Te form a band edge, spin–orbit coupling mixes them, which can brighten a weak or forbidden transition, though not one that parity forbids, and can shrink the spread between polarisations.", "The remaining notes are on the crystal's structure and ground state.", "The ground state's two gaps alone don't show whether spin–orbit coupling has inverted the bands.", "With spin–orbit coupling a gap in r²SCAN+rVV10 is usually too narrow, unless the bands are inverted, so it needn't be nearer the real one than the gap without."], "caution": "Some of these results are doubtful; see the notes after them.", "structure": {"cell": {"a": 4.995, "c": 17.385}, "sites": [["Ba", "4e", 0, 0, 0.3689], ["Hf", "2a", 0, 0, 0], ["Te", "4e", 0, 0, 0.1674], ["S", "4c", 0, 0.5, 0]], "relaxed_in": "r²SCAN+rVV10", "starting_structure": "a guess, made by putting other elements into another crystal's structure, and relaxing or resizing it with learned potentials"}, "values": {"refractive_index_at_long_wavelengths": 2.78, "electronic_permittivity": 7.73, "refractive_index_at_589_nm": 3.23, "refractive_index_at_589_nm_by_polarisation": {"across c": 3.2, "along c": 3.29}, "birefringence_at_long_wavelengths": 0.119, "birefringence_at_589_nm": 0.087, "abbe_number": null, "onset_of_direct_absorption_at_1_per_μm_eV": 1.61, "onset_above_band_gap_eV": 0.8, "onset_of_direct_absorption_at_10_per_μm_eV": 2.26, "direct_absorption_at_589_nm_per_μm": 8.5, "efficiency_of_an_ideal_solar_cell_0.5_μm_thick_by_direct_absorption_percent": 12.3}, "ground_state": {"method": "r²SCAN+rVV10", "program": "dft", "energy_above_hull_meV_per_atom": 0, "magnetic_order": "none"}, "notes_on_the_results": {"notes": ["Every transition is moved up by 0.36 eV, which makes the least direct gap 0.81 eV, as in HSE06. That is also its band gap.", "The transition across r²SCAN+rVV10's least direct gap, at Γ, is forbidden or nearly so: its Kane energy 2|p|²/m is under 0.01 eV. The first transition at that point whose mean Kane energy is 1 eV or more lies 0.75 eV higher.", "Direct absorption that is under 1 per μm, but can still matter in a thick piece, begins at the least direct gap of 0.81 eV.", "Some polarisation reaches 1 per μm at 1.58 eV, and at 1.67 eV all of them do, a spread of 0.09 eV. By axis, it is first reached at 1.58 eV across c and 1.67 eV along c.", "Up to 8 eV, the mean ε₂, smoothed, has peaks of 8.4 at 2.9 eV and 9.6 at 5.6 eV.", "Light of 589 nm lies above the direct gap, so the index there is the real part of a complex one, which we haven't tested and which can change fast with the wavelength. The mean index rises by 0.3355 from 656 to 486 nm, for an Abbe number of 6.6, which doesn't count, since the crystal absorbs at or near those wavelengths.", "Sunlight (AM1.5G) offers 54.1 mA/cm² above the band gap of 0.81 eV, of which a film 500 nm thick on a mirror, with no reflection at its front, absorbs 26.4. With only the radiative loss of a perfect absorber with that gap, a film's efficiency would be 12.3%.", "Spin–orbit coupling, which is left out, narrows the least direct gap by 0.25 eV, and may move the onsets by as much. The absorption at 589 nm could then be much stronger. A solar cell's efficiency could be far from this one.", "The onsets share the error of HSE06's gap. In our tests on 27 semiconductors to which it gave under 1 eV, HSE06 missed the measured gap by 0.2 eV on average.", "The remaining notes are on the crystal's structure and ground state.", "In r²SCAN+rVV10, a gap as narrow as this crystal's is often half the real one, or less."]}, "run_times": {"this_property": ["HSE06 single point with band energies (7 atoms, 64 k-points, bands at 1 k-point): 22 s on 16 vCPUs (AMD EPYC).", "r²SCAN+rVV10 single point with independent-particle optics, 2 runs (7 atoms, 147 k-points): 23 s (1 k-point for the optics, 25 empty bands) and 1.7 min (54 empty bands) on 4 vCPUs (AMD EPYC).", "Together these used 14 vCPU-minutes."]}}